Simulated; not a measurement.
{"formula": "La3Nb2N5Se2", "space_group": "I4/mmm", "property": "band gap", "method": {"name": "HSE06, without phonons or spin–orbit coupling, but for the values that name the coupling", "program": "dft", "known_error": "In our tests on 27 semiconductors to which it gave under 1 eV, HSE06 missed the measured gap by 0.2 eV on average."}, "notes": ["The change that spin–orbit coupling makes to the gap is from HSE06 made self-consistent with it.", "In our tests on 16 gaps under 4 eV, HSE06 with the coupling was 0.2 eV narrower than measured on average, and it can be 1 eV narrower in an ionic crystal."], "values": {"band_gap_eV": 0.47, "gap_type": "direct", "valence_top_at": "Γ", "conduction_bottom_at": "Γ", "least_direct_gap_eV": 0.47, "band_gap_with_spin_orbit_eV": 0.33, "least_direct_gap_with_spin_orbit_eV": 0.33}, "structure": {"cell": {"a": 4.118, "c": 24.051}, "sites": [["La", "2a", 0, 0, 0], ["La", "4e", 0, 0, 0.1608], ["Nb", "4e", 0, 0, 0.419], ["N", "2b", 0, 0, 0.5], ["N", "8g", 0, 0.5, 0.0891], ["Se", "4e", 0, 0, 0.2979]], "relaxed_in": "r²SCAN", "starting_structure": "a calculated one from the Alexandria database"}, "ground_state": {"method": "r²SCAN", "program": "dft", "energy_above_hull_meV_per_atom": 0, "band_gap_eV": 0.1, "magnetic_order": "none"}, "run_times": {"this_property": ["HSE06 single point with band energies, 4 runs (12 atoms): from 17 s (72 k-points, bands at 3 k-points) to 35 s (147 k-points, bands at 3 k-points) on 16 vCPUs (AMD EPYC), summing to 1.8 min.", "HSE06 single point, 2 runs (12 atoms): 19 s (72 k-points) and 31 s (147 k-points) on 16 vCPUs (AMD EPYC).", "r²SCAN+SOC single point with band energies (12 atoms, 128 k-points, with a search for the band edges over many further k-points): 23 s on 16 vCPUs (AMD EPYC).", "HSE06+SOC single point with band energies, 3 runs (12 atoms, 72 k-points): from 83 s (bands at 1 k-point) to 2.0 min (bands at 3 k-points) on 32 vCPUs (AMD EPYC), summing to 5.1 min.", "Together these used 3.5 vCPU-hours."]}}